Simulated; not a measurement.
{"material": "rutile TiO₂ with 2 La for Ti and 2 interstitial H in 8 formula units, in the lowest arrangement found, stress-free", "wanted": "its energy against competing phases", "series": ["rutile TiO₂ with 2 M for Ti and 2 interstitial H in 8 formula units, in the lowest arrangement found, stress-free: M changes", "rutile TiO₂ with 2 La for Ti in 8 formula units, made neutral, in the lowest arrangement found, stress-free: what makes it neutral changes", "rutile TiO₂ with n times 1 La for Ti and 1 interstitial H, in the lowest arrangement found, stress-free: the share changes"], "method": "Plane-wave PAW DFT in VASP 6.6.1 (a patched build, r10 and r13), at 0 K and without spin, in a neutral periodic cell, Ti₆La₂H₂O₁₆. It has a cutoff of 600 eV, mostly the GW potentials, a correction for Pulay stress, and 16 k-points, moved a quarter of a step off Γ. The learned potential PET-MAD relaxed all 264 distinct arrangements of the added and missing atoms. It then searched for distortions from 222 shaken starts, and PBEsol relaxed its lowest 7 minima and went on from the lowest. The arrangements had two searches, of which the second and longer favoured symmetric ones, and replaced the first only if PBEsol put it 3 meV per formula unit lower. Each functional relaxed the atoms and the lattice itself, and went on downhill wherever a vibration at Γ was unstable, alone or with a strain, whose stiffness was taken from the learned potential. So only distortions with this cell's period were tried. PBEsol had put another form of the rutile cell, with 10.0% less volume, within 28 meV per formula unit of its own, so r²SCAN+rVV10 and the LDA then relaxed it too. Since the functionals then had different forms of the rutile cell, PBEsol relaxed another functional's form too. That gave no minimum of this phase over 0.5 meV per formula unit below the one that each functional already had, which may be such a form itself. Each functional's values are for the lowest minimum of this phase that it reached, to within 0.5 meV per formula unit, and any force constants that it takes from PBEsol are for PBEsol's own relaxation of that form or of its start. Each other phase has its own search and relaxations, in a cell and on a k-mesh of its own. HSE06's energies are for the r²SCAN+rVV10 structures, as PBEsol's on a fine k-mesh plus the hybrid's change from it on a coarse one. For the rutile cell it has the lower of two: on the form that r²SCAN+rVV10 kept, and on that functional's relaxation of the one that PBEsol had chosen.", "definitions": "A formula unit is that of the undoped host, TiO₂, with its share of any added or missing atoms. Energies have no zero-point or thermal part, and no surfaces. A cell's framework is the bonds of the cations on Ti's sites, up to 1.3 times each one's mean length. The cell counts as its phase while it keeps most of the ideal framework's bonds, gains few others, and keeps roughly its shape, so it may be tilted, distorted, or rebuilt around a dopant. Coordinations are Hoppe's effective ones.", "known_errors": ["Against measurements, where the first method is judged by marks that were set beforehand.", "The enthalpy from undoped rutile to anatase, brookite and α-PbO₂-type TiO₂, in r²SCAN+rVV10, PBEsol, the LDA and HSE06: 3 changes are off by 169%, 287%, 240% and 305% of their mean size (mark 50%); the sign is right in 0, 0, 0 and 0 of 3 (mark 100%). That misses.", "Every method here puts undoped anatase, brookite and α-PbO₂-type TiO₂ below rutile, though all three are measured to lie above it.", "In four cases, finer k-meshes moved these energies by up to 1.5 meV per formula unit (6% of that difference), and HSE06's by up to 4 meV (1% of that one).", "A doped cell is one arrangement, and not an average over them. So the arrangement, and the cell's shape, can decide the sign of a change, and of a trend with the share.", "The learned potential slightly favours polar forms. Of the first 135 cells that were searched again from another seed, two ended lower, by 1 and 4 meV per formula unit. "], "doubts": ["Some of these results are doubtful; see the notes after them."], "the anatase phase's energy over the rutile one's, in meV per formula unit": {"r²SCAN+rVV10": -149.4, "PBEsol": -137.6, "LDA": -119.6, "HSE06": -165.0, "methods_agree_on_the_sign": "yes"}, "changes": {"from": "rutile TiO₂, stress-free", "the anatase phase's energy over the rutile one's, in meV per formula unit": {"r²SCAN+rVV10": -145.1, "PBEsol": -74.8, "LDA": -85.0, "HSE06": -73.7, "methods_agree_on_the_sign": "yes"}}, "each_phase_in_r²SCAN+rVV10": {"rutile": {"space_group": "P1", "a_b_c_A": [4.426, 4.977, 3.339], "volume_per_formula_unit_A3": 36.18, "mean_bond_A_and_coordination": {"La": [2.475, 7.2], "Ti": [1.921, 5.0], "H": [0.98, 1.0]}, "framework's_bonds": {"ideal": 48, "lost": 3, "new": 5}, "largest_shift_from_an_ideal_site_A": 1.09, "HSE06_gap_eV": 4.18}, "anatase": {"space_group": "P-1", "a_b_c_A": [3.974, 3.729, 10.916], "volume_per_formula_unit_A3": 39.64, "mean_bond_A_and_coordination": {"Ti": [1.901, 4.9], "La": [2.45, 6.8], "H": [0.973, 1.0]}, "framework's_bonds": {"ideal": 48, "lost": 2, "new": 2}, "largest_shift_from_an_ideal_site_A": 1.31, "HSE06_gap_eV": 4.17}}, "notes_on_the_results": {"doubts": ["The rutile cell ends in another form in PBEsol than in r²SCAN+rVV10 and the LDA, so their values are for different structures, in which some distances differ by about 1.2 Å or more, even at one volume.", "From some starts the learned potential relaxed the rutile cell into another structure, which it put about 18 meV per formula unit lower, so that cell is probably only metastable.", "The rutile cell may be better seen as another phase, since in r²SCAN+rVV10 1 of its Ti's octahedra has twisted into a trigonal prism.", "The rutile cell may be better seen as another phase, since in the LDA 2 of its Ti's octahedra have twisted into trigonal prisms.", "The rutile cell is partly rebuilt, since in r²SCAN+rVV10 its framework has 5 bonds that the ideal phase lacks.", "The rutile cell is partly rebuilt, since in PBEsol its framework has 2 bonds that the ideal phase lacks.", "The rutile cell is partly rebuilt, since in the LDA its framework has 6 bonds that the ideal phase lacks.", "The functionals end in different forms of the rutile cell, whose framework's bonds number 50 in r²SCAN+rVV10, 45 in PBEsol and 51 in the LDA.", "The anatase cell is partly rebuilt, since its framework has 2 bonds that the ideal phase lacks.", "HSE06's energy for the rutile cell isn't for the form that r²SCAN+rVV10 kept, but for another of that functional's relaxed forms, which HSE06 puts 76 meV per formula unit lower."]}, "run_times": ["a search with the learned potential PET-MAD, 2 runs (26 atoms): 338 to 347 s each on 16 vCPUs (AMD EPYC, Intel Xeon).", "a search with the learned potential PET-MAD, 2 runs (26 atoms): 414 to 556 s each on 32 vCPUs (AMD EPYC).", "PBEsol relaxation in VASP, 17 runs (26 atoms): 179 to 1,022 s each on 16 vCPUs (AMD EPYC, Intel Xeon).", "PBEsol forces on displaced atoms in VASP, 34 runs (26 atoms): 656 to 1,849 s each on 16 vCPUs (AMD EPYC, Intel Xeon).", "r²SCAN+rVV10 relaxation in VASP, 9 runs (26 atoms): 719 to 2,336 s each on 16 vCPUs (AMD EPYC, Intel Xeon).", "PBEsol permittivity and Born charges by perturbation theory in VASP, 4 runs (26 atoms): 1,228 to 1,716 s each on 16 vCPUs (AMD EPYC, Intel Xeon).", "r²SCAN+rVV10 forces on displaced atoms in VASP, 30 runs (26 atoms): 596 to 1,773 s each on 16 vCPUs (AMD EPYC, Intel Xeon).", "LDA relaxation in VASP, 5 runs (26 atoms): 186 to 1,318 s each on 16 vCPUs (AMD EPYC, Intel Xeon).", "LDA forces on displaced atoms in VASP, 12 runs (26 atoms): 229 to 1,197 s each on 16 vCPUs (AMD EPYC, Intel Xeon).", "r²SCAN+rVV10 relaxation under constant forces in VASP, 4 runs (26 atoms): 1,187 to 2,135 s each on 16 vCPUs (AMD EPYC, Intel Xeon).", "r²SCAN+rVV10 levels on a fine mesh in VASP (26 atoms): 785 s on 16 vCPUs (AMD EPYC).", "PBEsol relaxation under constant forces in VASP, 2 runs (26 atoms): 282 to 291 s each on 16 vCPUs (Intel Xeon).", "PBEsol levels on a fine mesh in VASP, 4 runs (26 atoms): 320 to 569 s each on 16 vCPUs (AMD EPYC).", "LDA permittivity and Born charges by perturbation theory in VASP (26 atoms): 2,673 s on 16 vCPUs (Intel Xeon).", "LDA relaxation under constant forces in VASP, 2 runs (26 atoms): 384 to 459 s each on 16 vCPUs (AMD EPYC, Intel Xeon).", "LDA levels on a fine mesh in VASP (26 atoms): 347 s on 16 vCPUs (AMD EPYC).", "HSE06 single point in VASP, 3 runs (26 atoms): 581 to 830 s each on 32 vCPUs (Intel Xeon).", "dielectric-dependent hybrid single point in VASP (26 atoms): 801 s on 32 vCPUs (Intel Xeon).", "a relaxation with the learned potential PET-MAD (26 atoms): 51 s on 8 vCPUs (Intel Xeon)."]}